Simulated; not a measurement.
{"formula": "CaMgGa", "space_group": "Pmmn", "property": "plasma frequency and Fermi velocity", "method": {"name": "r²SCAN", "program": "The DFT code and BoltzTraP2 26.3.1", "known_error": "In our tests on 28 metals, its plasma frequencies missed the measured ones by 13% in the median and were mostly too high, most of all in the magnets Fe and FeSn, at 1.7 and 2.6 times the measured."}, "notes": ["BoltzTraP2 interpolated the bands from 616 irreducible k-points. The sums over the Fermi surface are at 300 K, without spin–orbit coupling. The plasma frequency is Drude's, unscreened. All electrons are taken to have one mean free path λ, which isn't calculated. Correlations that make electrons heavier are left out."], "structure": {"origin_choice": 2, "cell": {"a": 4.127, "b": 4.496, "c": 7.955}, "sites": [["Ca", "2a", 0.25, 0.25, 0.1507], ["Mg", "2b", 0.25, 0.75, 0.506], ["Ga", "2a", 0.25, 0.25, 0.7409]], "relaxed_in": "r²SCAN", "starting_structure": "a calculated one from the Alexandria database"}, "values": {"plasma_frequency_eV": 4.15, "rms_fermi_velocity_1e5_m_per_s": 6.28, "resistivity_times_mean_free_path_1e-16_ohm_m2": 19.6, "lowest_plasma_frequency_eV": 1.57, "highest_plasma_frequency_eV": 5.74, "resistivity_times_mean_free_path_along_best_axis_1e-16_ohm_m2": 11.8, "resistivity_times_mean_free_path_along_worst_axis_1e-16_ohm_m2": 87.4}, "ground_state": {"method": "r²SCAN", "program": "dft", "energy_above_hull_meV_per_atom": 0, "magnetic_order": "none"}, "notes_on_the_results": {"notes": ["The plasma frequency is 5.74 eV along a, 4.02 along b and 1.57 along c, with a root mean square of 4.15. On their own k-mesh, these sums have 0.41 states per eV and atom at the Fermi level.", "The resistivity times λ is 11.8 × 10⁻¹⁶ Ω m² along a, 17.6 along b and 87.4 along c, with a harmonic mean of 19.6."]}, "run_times": {"this_property": ["r²SCAN single point with band energies (6 atoms, 320 k-points, bands at 105 k-points): 14 s on 4 vCPUs (AMD EPYC).", "r²SCAN single point with band energies, 4 runs (6 atoms, 320 k-points): from 7 s (bands at 252 k-points) to 10 s (bands at 320 k-points) on 16 vCPUs (AMD EPYC), summing to 34 s.", "BoltzTraP2, band interpolation and Boltzmann transport, 3 runs (6 atoms, 5 bands): from 5 s (105 irreducible k-points) to 7 s (252 irreducible k-points) on 4 vCPUs (AMD EPYC), summing to 18 s.", "Together these used 11 vCPU-minutes."]}}